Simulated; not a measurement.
{"series": "Core levels after a step on several surfaces: SiMe₂(NMe₂)₂ binds at X–H and loses NMe₂ as HNMe₂", "what_changes": "the surface", "about": "These values are gathered from the members' own records, and the series may have further members that aren't given here. A pair of members is compared in the methods that have both. The methods disagree on it if two put it in opposite orders, each by more than any stated margin, and it's otherwise too close to tell if one is within that margin. Signs are counted likewise. A percentage is null where the mean size is within the margin. Agreement between methods doesn't show that they're right.", "quantities": [{"quantity": "Si 2p3/2 binding energy from the clean face's vacuum level, in eV", "methods_and_checks": ["Plane-wave PAW DFT in VASP 6.6.1, as the difference of total energies with and without a core hole, corrected on a surface for the hole's periodic images. Each functional takes the same structure, which r²SCAN+rVV10 in our DFT code relaxed, mostly from a learned potential's proposal. Each element's binding energies are tied to one measured line, so the functionals' agreement on their size shows little, and it's their changes between members that test them. The runs have a frozen core, and on our test molecules r²SCAN's 2p shifts of Al, Si, P and S were on average 6 to 7% larger than all-electron PySCF's, by up to 0.6 eV, and some metals' were off by as large a share or more. A small shift whose initial- and final-state parts nearly cancel can be off by a larger one. A member with unlike atoms of an element gives the sort that its note names. Unless the quantity names an element, that atom can be of another element from one member to the next, as the one that binds comes first. Outside metals each face has its own zero, its vacuum level, so a change of binding energy between faces includes that of their potentials, and spectra wouldn't show it as it stands. Members can differ in their site and coverage, and their own records have the known errors."], "members": [{"member": "amorphous SiO₂ with 4.1 OH per nm²", "note": "2p3/2 of Si in C4H12NSi, bonded to N and 2 C, and to O of the surface; its own record has a doubt; its sort is unchecked against measurements", "r²SCAN": 107.15, "HSE06": 107.18, "PBEsol": 107.06}, {"member": "hydroxylated monoclinic HfO₂(-111), with 2.3 terminal OH and 2.3 bridging OH per nm²", "note": "2p3/2 of Si in C4H12NSi, bonded to N and 2 C, and to O of the surface; its own record has a doubt; its sort is unchecked against measurements", "r²SCAN": 106.02, "HSE06": 106.06, "PBEsol": 105.94}, {"member": "hydroxylated α-Al₂O₃(0001), with 15.3 bridging OH per nm²", "note": "2p3/2 of Si in C4H12NSi, bonded to N and 2 C, and to O of the surface; its sort is unchecked against measurements", "r²SCAN": 105.4, "HSE06": 105.41, "PBEsol": 105.33}, {"member": "α-cristobalite SiO₂(101) with 4.9 single silanols per nm²", "note": "2p3/2 of Si in C4H12NSi, bonded to N and 2 C, and to O of the surface; its sort is unchecked against measurements", "r²SCAN": 107.03, "HSE06": 107.07, "PBEsol": 106.95}, {"member": "β-Si₃N₄(0001) with 6.0 NH₂ and 6.0 NH per nm²", "note": "2p3/2 of Si in C4H12NSi, bonded to N and 2 C, and to N of the surface; its sort is unchecked against measurements", "r²SCAN": 104.86, "HSE06": 104.88, "PBEsol": 104.79}], "agreement": {"margin": 0.1, "all methods": {"on_each_member's_sign": {"agree": 5, "disagree": 0}, "on_each_pair's_order": {"agree": 10, "disagree": 0}}, "HSE06 against r²SCAN": {"on_each_member's_sign": {"agree": 5, "disagree": 0}, "on_each_pair's_order": {"agree": 10, "disagree": 0}, "mean_difference": 0.028, "mean_absolute_difference_as_percent_of_the_mean_size": 0.0, "mean_absolute_difference_in_changes_between_members_as_percent_of_their_mean_size": 1.3}, "PBEsol against r²SCAN": {"on_each_member's_sign": {"agree": 5, "disagree": 0}, "on_each_pair's_order": {"agree": 10, "disagree": 0}, "mean_difference": -0.078, "mean_absolute_difference_as_percent_of_the_mean_size": 0.1, "mean_absolute_difference_in_changes_between_members_as_percent_of_their_mean_size": 0.8}}}, {"quantity": "N 1s binding energy from the clean face's vacuum level, in eV", "methods_and_checks": ["Plane-wave PAW DFT in VASP 6.6.1, as the difference of total energies with and without a core hole, corrected on a surface for the hole's periodic images. Each functional takes the same structure, which r²SCAN+rVV10 in our DFT code relaxed, mostly from a learned potential's proposal. Each element's binding energies are tied to one measured line, so the functionals' agreement on their size shows little, and it's their changes between members that test them. The runs have a frozen core, and on our test molecules r²SCAN's 2p shifts of Al, Si, P and S were on average 6 to 7% larger than all-electron PySCF's, by up to 0.6 eV, and some metals' were off by as large a share or more. A small shift whose initial- and final-state parts nearly cancel can be off by a larger one. A member with unlike atoms of an element gives the sort that its note names. Unless the quantity names an element, that atom can be of another element from one member to the next, as the one that binds comes first. Outside metals each face has its own zero, its vacuum level, so a change of binding energy between faces includes that of their potentials, and spectra wouldn't show it as it stands. Members can differ in their site and coverage, and their own records have the known errors."], "members": [{"member": "amorphous SiO₂ with 4.1 OH per nm²", "note": "1s of N in C4H12NSi, bonded to 2 C and Si; its own record has a doubt; its sort is unchecked against measurements", "r²SCAN": 404.63, "HSE06": 404.66, "PBEsol": 404.75}, {"member": "hydroxylated monoclinic HfO₂(-111), with 2.3 terminal OH and 2.3 bridging OH per nm²", "note": "1s of N in C4H12NSi, bonded to 2 C and Si, and to Hf of the surface; its own record has a doubt; its sort is unchecked against measurements", "r²SCAN": 403.99, "HSE06": 404.06, "PBEsol": 404.1}, {"member": "hydroxylated α-Al₂O₃(0001), with 15.3 bridging OH per nm²", "note": "1s of N in C4H12NSi, bonded to 2 C and Si; its sort is unchecked against measurements", "r²SCAN": 402.95, "HSE06": 402.97, "PBEsol": 403.1}, {"member": "α-cristobalite SiO₂(101) with 4.9 single silanols per nm²", "note": "1s of N in C4H12NSi, bonded to 2 C and Si; its sort is unchecked against measurements", "r²SCAN": 404.57, "HSE06": 404.61, "PBEsol": 404.71}, {"member": "β-Si₃N₄(0001) with 6.0 NH₂ and 6.0 NH per nm²", "note": "1s of N in C4H12NSi, bonded to 2 C and Si; its sort is unchecked against measurements", "r²SCAN": 402.69, "HSE06": 402.72, "PBEsol": 402.81}], "agreement": {"margin": 0.1, "all methods": {"on_each_member's_sign": {"agree": 5, "disagree": 0}, "on_each_pair's_order": {"agree": 9, "disagree": 0, "too_close_to_tell": 1}}, "HSE06 against r²SCAN": {"on_each_member's_sign": {"agree": 5, "disagree": 0}, "on_each_pair's_order": {"agree": 9, "disagree": 0, "too_close_to_tell": 1}, "mean_difference": 0.038, "mean_absolute_difference_as_percent_of_the_mean_size": 0.0, "mean_absolute_difference_in_changes_between_members_as_percent_of_their_mean_size": 2.0}, "PBEsol against r²SCAN": {"on_each_member's_sign": {"agree": 5, "disagree": 0}, "on_each_pair's_order": {"agree": 9, "disagree": 0, "too_close_to_tell": 1}, "mean_difference": 0.128, "mean_absolute_difference_as_percent_of_the_mean_size": 0.0, "mean_absolute_difference_in_changes_between_members_as_percent_of_their_mean_size": 1.8}}}, {"quantity": "C 1s binding energy from the clean face's vacuum level, in eV", "methods_and_checks": ["Plane-wave PAW DFT in VASP 6.6.1, as the difference of total energies with and without a core hole, corrected on a surface for the hole's periodic images. Each functional takes the same structure, which r²SCAN+rVV10 in our DFT code relaxed, mostly from a learned potential's proposal. Each element's binding energies are tied to one measured line, so the functionals' agreement on their size shows little, and it's their changes between members that test them. The runs have a frozen core, and on our test molecules r²SCAN's 2p shifts of Al, Si, P and S were on average 6 to 7% larger than all-electron PySCF's, by up to 0.6 eV, and some metals' were off by as large a share or more. A small shift whose initial- and final-state parts nearly cancel can be off by a larger one. A member with unlike atoms of an element gives the sort that its note names. Unless the quantity names an element, that atom can be of another element from one member to the next, as the one that binds comes first. Outside metals each face has its own zero, its vacuum level, so a change of binding energy between faces includes that of their potentials, and spectra wouldn't show it as it stands. Members can differ in their site and coverage, and their own records have the known errors."], "members": [{"member": "amorphous SiO₂ with 4.1 OH per nm²", "note": "1s of C in C4H12NSi, bonded to 3 H and N; its own record has a doubt; its sort is unchecked against measurements", "r²SCAN": 291.25, "HSE06": 291.27, "PBEsol": 291.17}, {"member": "hydroxylated monoclinic HfO₂(-111), with 2.3 terminal OH and 2.3 bridging OH per nm²", "note": "1s of C in C4H12NSi, bonded to 3 H and Si; its own record has a doubt; its sort is unchecked against measurements", "r²SCAN": 289.35, "HSE06": 289.38, "PBEsol": 289.38}, {"member": "hydroxylated α-Al₂O₃(0001), with 15.3 bridging OH per nm²", "note": "1s of C in C4H12NSi, bonded to 3 H and Si; its sort is unchecked against measurements", "r²SCAN": 288.66, "HSE06": 288.67, "PBEsol": 288.69}, {"member": "α-cristobalite SiO₂(101) with 4.9 single silanols per nm²", "note": "1s of C in C4H12NSi, bonded to 3 H and N; its sort is unchecked against measurements", "r²SCAN": 291.25, "HSE06": 291.28, "PBEsol": 291.21}, {"member": "β-Si₃N₄(0001) with 6.0 NH₂ and 6.0 NH per nm²", "note": "1s of C in C4H12NSi, bonded to 3 H and Si; its sort is unchecked against measurements", "r²SCAN": 288.3, "HSE06": 288.33, "PBEsol": 288.32}], "agreement": {"margin": 0.1, "all methods": {"on_each_member's_sign": {"agree": 5, "disagree": 0}, "on_each_pair's_order": {"agree": 9, "disagree": 0, "too_close_to_tell": 1}}, "HSE06 against r²SCAN": {"on_each_member's_sign": {"agree": 5, "disagree": 0}, "on_each_pair's_order": {"agree": 9, "disagree": 0, "too_close_to_tell": 1}, "mean_difference": 0.024, "mean_absolute_difference_as_percent_of_the_mean_size": 0.0, "mean_absolute_difference_in_changes_between_members_as_percent_of_their_mean_size": 0.6}, "PBEsol against r²SCAN": {"on_each_member's_sign": {"agree": 5, "disagree": 0}, "on_each_pair's_order": {"agree": 9, "disagree": 0, "too_close_to_tell": 1}, "mean_difference": -0.008, "mean_absolute_difference_as_percent_of_the_mean_size": 0.0, "mean_absolute_difference_in_changes_between_members_as_percent_of_their_mean_size": 3.4}}}, {"quantity": "shift from the substrate's own line, of a surface atom that the species has changed, in eV", "methods_and_checks": ["Plane-wave PAW DFT in VASP 6.6.1, as the difference of total energies with and without a core hole, corrected on a surface for the hole's periodic images. Each functional takes the same structure, which r²SCAN+rVV10 in our DFT code relaxed, mostly from a learned potential's proposal. Each element's binding energies are tied to one measured line, so the functionals' agreement on their size shows little, and it's their changes between members that test them. The runs have a frozen core, and on our test molecules r²SCAN's 2p shifts of Al, Si, P and S were on average 6 to 7% larger than all-electron PySCF's, by up to 0.6 eV, and some metals' were off by as large a share or more. A small shift whose initial- and final-state parts nearly cancel can be off by a larger one. A member with unlike atoms of an element gives the sort that its note names. Unless the quantity names an element, that atom can be of another element from one member to the next, as the one that binds comes first. Outside metals each face has its own zero, its vacuum level, so a change of binding energy between faces includes that of their potentials, and spectra wouldn't show it as it stands. Members can differ in their site and coverage, and their own records have the known errors."], "members": [{"member": "amorphous SiO₂ with 4.1 OH per nm²", "note": "1s of surface O bonded to Si, and to Si of the species; its own record has a doubt; its sort is unchecked against measurements", "r²SCAN": -0.29, "HSE06": -0.3, "PBEsol": -0.25}, {"member": "hydroxylated monoclinic HfO₂(-111), with 2.3 terminal OH and 2.3 bridging OH per nm²", "note": "4f7/2 of surface Hf bonded to 6 O, and to N of the species; its own record has a doubt; its sort is unchecked against measurements", "r²SCAN": 0.19, "HSE06": 0.22, "PBEsol": 0.17}, {"member": "hydroxylated α-Al₂O₃(0001), with 15.3 bridging OH per nm²", "note": "1s of surface O bonded to 2 Al, and to Si of the species; its sort is unchecked against measurements", "r²SCAN": 0.76, "HSE06": 0.75, "PBEsol": 0.72}, {"member": "α-cristobalite SiO₂(101) with 4.9 single silanols per nm²", "note": "1s of surface O bonded to Si, and to Si of the species; its sort is unchecked against measurements", "r²SCAN": -0.29, "HSE06": -0.32, "PBEsol": -0.26}, {"member": "β-Si₃N₄(0001) with 6.0 NH₂ and 6.0 NH per nm²", "note": "1s of surface N bonded to H and Si, and to Si of the species; its sort is unchecked against measurements", "r²SCAN": 0.72, "HSE06": 0.72, "PBEsol": 0.66}], "agreement": {"margin": 0.1, "all methods": {"on_each_member's_sign": {"agree": 5, "disagree": 0}, "on_each_pair's_order": {"agree": 8, "disagree": 0, "too_close_to_tell": 2}}, "HSE06 against r²SCAN": {"on_each_member's_sign": {"agree": 5, "disagree": 0}, "on_each_pair's_order": {"agree": 8, "disagree": 0, "too_close_to_tell": 2}, "mean_difference": -0.004, "mean_absolute_difference_as_percent_of_the_mean_size": 3.6, "mean_absolute_difference_in_changes_between_members_as_percent_of_their_mean_size": 4.2}, "PBEsol against r²SCAN": {"on_each_member's_sign": {"agree": 5, "disagree": 0}, "on_each_pair's_order": {"agree": 8, "disagree": 0, "too_close_to_tell": 2}, "mean_difference": -0.01, "mean_absolute_difference_as_percent_of_the_mean_size": 8.4, "mean_absolute_difference_in_changes_between_members_as_percent_of_their_mean_size": 8.7}}}]}